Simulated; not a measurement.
{"formula": "AcMg3Sb3", "space_group": "R-3", "property": "Bader charges", "method": {"name": "r²SCAN+rVV10, with Bader's analysis of the density", "program": "our DFT code", "known_error": "In our tests on over 100 crystals, our DFT code's and VASP's mean charges of an element differed by 0.01 e in the median, and by about 0.3 e at most, in perchlorates, where our DFT code's match a calculation with all the electrons."}, "notes": ["A Bader charge is not an oxidation state: in a salt it's usually smaller, and in an alloy it also counts how the atoms share the space.", "Our own script averages the atoms' charges, and gives any maximum of the density on a bond between two like atoms of a non-metal or metalloid to those atoms.", "The values leave out spin–orbit coupling.", "The remaining notes are on the crystal's structure and ground state.", "Without spin–orbit coupling, a narrow gap in r²SCAN+rVV10 of a compound of Sb, Te, Hg or Tl can be too wide as well as too narrow.", "With spin–orbit coupling a gap in r²SCAN+rVV10 is usually too narrow, so it needn't be nearer the real one than the gap without."], "values": {"mean_charges_e": {"Ac": 1.79, "Mg": 1.55, "Sb": -2.15}, "mean_basin_volumes_Å3": {"Ac": 28.1, "Mg": 7.8, "Sb": 57.4}}, "structure": {"cell": {"a": 8.171, "c": 23.387}, "sites": [["Ac", "6c", 0, 0, 0.1662], ["Mg", "18f", 0.0039, 0.3274, 0.6235], ["Sb", "18f", 0.0025, 0.3399, 0.4144]], "relaxed_in": "r²SCAN+rVV10", "starting_structure": "a calculated one from the Alexandria database"}, "ground_state": {"method": "r²SCAN+rVV10", "program": "our DFT code", "energy_above_hull_meV_per_atom": 0, "magnetic_order": "none"}, "run_times": {"this_property": ["Our DFT code, r²SCAN+rVV10 single point with Bader charges (14 atoms, 98 k-points): 25 s on 16 vCPUs (Intel Xeon)."]}}